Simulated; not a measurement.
{"formula": "Sr5Au2O8", "space_group": "I4/mmm", "property": "lattice thermal conductivity", "of": {"temperature_K": 600}, "method": {"name": "the phonons' Boltzmann equation with three-phonon, four-phonon and isotope scattering, and wave-like tunnelling between branches, on forces from r²SCAN", "program": "The DFT code, phono3py 4.13 and FourPhonon 1.3, with our own scripts for the force constants", "known_error": "In our test of r²SCAN near 300 K on 7 crystals with such strongly damped phonons, it was typically a factor of 1.4 from the measured value, and mostly too low."}, "notes": ["The crystal is taken as perfectly ordered, and any mixing of its elements on one kind of site, as in a solid solution, would usually lower the conductivity, and greatly if their masses differ widely.", "The conductivity is a mean over directions, for the perfect lattice as it is at 0 K, whether or not that survives to this temperature.", "The force constants were fitted to the forces in 70 randomly displaced supercells, with Born charges found by perturbation theory with r²SCAN.", "The strongest bonds set the cubic forces' share, which says little of a loosely held atom.", "The carriers' medians are weighted by the heat that each mode carries, and that of the free path needn't be the product of the other two. These medians follow whichever modes still carry the heat, so more scattering can raise them.", "Branches are counted from the lowest at each wavevector.", "The phonons' mesh has 686 wavevectors, and a listed mode's share of the heat is that of all its equivalent wavevectors together. The modes nearest Γ also stand for the longer waves that the mesh misses, so their shares, and those of the lowest frequencies, depend on the mesh. The four-phonon rates are sampled at random, so the lifetime and share of a mode that is scattered mostly that way can be far off.", "Tunnelling between branches is in the conductivity, and is left out of the shares of the heat and of the medians.", "An element's sites are numbered in the order in which the structure lists them.", "Wavevectors q are in the reciprocal axes of the conventional cell.", "The values leave out spin–orbit coupling.", "The remaining notes are on the crystal's structure and ground state.", "In our tests on compounds of Rh, Ir, Pd, Pt or Au with oxygen or a halogen, the gap in r²SCAN was typically 30 to 50% narrower than HSE06's, which may itself be too wide."], "caution": "Some of these results are doubtful; see the notes after them.", "values": {"conductivity_W_per_m_K": 2.5, "conductivity_by_axis_W_per_m_K": {"a": 2.4, "b": 2.4, "c": 2.6}, "isotopically_pure_conductivity_W_per_m_K": 2.5, "conductivity_in_100_nm_grains_W_per_m_K": 2.1, "conductivity_by_axis_within_one_100_nm_grain_W_per_m_K": {"a": 2.0, "b": 2.0, "c": 2.2}, "frequency_below_which_heat_is_carried_in_100_nm_grains_cm-1": {"50%": 66, "90%": 314}, "percent_of_heat_by_the_lowest_three_branches_in_100_nm_grains": 58, "lattice_thermal_diffusivity_mm2_per_s": 0.94, "isochoric_heat_capacity_MJ_per_m3_K": 2.63, "heat_carriers": {"median_free_path_nm": 9.5, "median_speed_km_per_s": 2.8, "median_lifetime_ps": 3.2, "percent_of_heat_capacity_that_carries_half_the_heat": 1.1}, "frequency_below_which_heat_is_carried_cm-1": {"50%": 52, "90%": 261}, "percent_of_heat_by_frequency_cm-1": {"0 to 50": 48, "50 to 100": 24, "100 to 150": 11, "150 to 200": 5, "200 to 250": 2, "250 to 300": 1, "300 to 350": 2, "350 to 400": 1, "400 to 450": 1, "over 450": 5}, "percent_of_heat_by_branch": {"1": 16, "2": 30, "3": 19, "4": 2, "5": 2, "6": 1, "7 to 45": 30}, "modes_that_carry_the_most_heat": [{"branch": 2, "at": "q = (1/7, 0, 0)", "equivalent_wavevectors": 4, "frequency_cm-1": 20, "speed_km_per_s": 3.4, "lifetime_ps": 55, "percent_of_heat": 5.7}, {"branch": 2, "at": "q = (1/7, 1/7, 1/7)", "equivalent_wavevectors": 8, "frequency_cm-1": 37, "speed_km_per_s": 3.4, "lifetime_ps": 19, "percent_of_heat": 3.5}, {"branch": 3, "at": "q = (1/7, 0, 1/7)", "equivalent_wavevectors": 8, "frequency_cm-1": 41, "speed_km_per_s": 4.3, "lifetime_ps": 8.7, "percent_of_heat": 3.1}, {"branch": 3, "at": "q = (0, 0, 1/7)", "equivalent_wavevectors": 2, "frequency_cm-1": 37, "speed_km_per_s": 4.8, "lifetime_ps": 21, "percent_of_heat": 3.0}, {"branch": 3, "at": "q = (1/7, 1/7, 0)", "equivalent_wavevectors": 4, "frequency_cm-1": 45, "speed_km_per_s": 5.4, "lifetime_ps": 12, "percent_of_heat": 2.9}, {"branch": 3, "at": "q = (1/7, 0, 0)", "equivalent_wavevectors": 4, "frequency_cm-1": 27, "speed_km_per_s": 4.6, "lifetime_ps": 15, "percent_of_heat": 2.9}, {"branch": 2, "at": "q = (1/7, 0, 1/7)", "equivalent_wavevectors": 8, "frequency_cm-1": 28, "speed_km_per_s": 3.2, "lifetime_ps": 14, "percent_of_heat": 2.8}, {"branch": 2, "at": "q = (2/7, 1/7, 1/7)", "equivalent_wavevectors": 16, "frequency_cm-1": 42, "speed_km_per_s": 3.5, "lifetime_ps": 6.9, "percent_of_heat": 2.2}], "heat_capacity_weighted_anharmonic_linewidth_percent_of_frequency": 5.6, "cubic_forces_at_classical_thermal_displacements_percent_of_harmonic": 24, "four_phonon_percent_of_heat_carrying_phonons_scattering": 17, "tunnelling_percent_of_conductivity": 21}, "structure": {"cell": {"a": 8.315, "c": 6.526}, "sites": [["Sr", "2a", 0, 0, 0], ["Sr", "8h", 0.2774, 0.2774, 0], ["Au", "4d", 0, 0.5, 0.25], ["O", "16n", 0, 0.2565, 0.2385]], "relaxed_in": "r²SCAN", "starting_structure": "a calculated one from the Materials Project"}, "ground_state": {"method": "r²SCAN", "program": "dft", "energy_above_hull_meV_per_atom": 0, "magnetic_order": "none"}, "notes_on_the_results": {"notes": ["The conductivity would be 17% higher without four-phonon scattering, and unchanged in the relaxation-time approximation.", "Our own correction for the longest sound waves, which phono3py's mesh samples poorly, gives 9% of the conductivity.", "The grains' walls are taken to scatter every phonon. The conductivity in grains includes 0.51 W/(m K) of tunnelling, which was calculated again with the walls' scattering added to the modes' widths. The values by axis within one grain include tunnelling.", "Tunnelling isn't calculated again for the mean values without four-phonon scattering and with one isotope of each element, but is held at 0.51 W/(m K).", "By the fitted force constants, the lowest optical mode at Γ is 78 cm⁻¹, moving the atoms mostly perpendicular to c, with 87% of its kinetic energy on Sr (87% on Sr2) and 13% on O; and the lowest mode of the waves that double the cell, at q = (1/2, 1/2, 0), is 38 cm⁻¹, moving the atoms mostly perpendicular to c, with 52% of its kinetic energy on Au, 33% on Sr (33% on Sr2) and 15% on O. Under 40 cm⁻¹ the fit can be off by tens of cm⁻¹, and can hide a weak instability. A mode can be low because its atoms are heavy, so these shares needn't show which atom is held most loosely.", "At 600 K its phonons are strongly damped. Heat then also shifts their frequencies, which is left out, and can change the value by a third or more.", "A separate calculation of its harmonic spectrum, by frozen waves, found no imaginary mode at its own wavevectors."]}, "run_times": {"this_property": ["Drawing of randomly displaced supercells: 4 s on 4 vCPUs (AMD EPYC).", "r²SCAN single point, 74 runs: from 9 s (45 atoms, 9 k-points) to 36 s (75 atoms, 18 k-points) on 16 vCPUs (AMD EPYC), summing to 21 min.", "r²SCAN DFPT permittivity and Born charges with their ground state (15 atoms, 4×4×4 k-mesh, further k-points of its own for the field's response): 30 s on 16 vCPUs (AMD EPYC).", "phono3py and FourPhonon, phonon Boltzmann transport with three-phonon scattering and randomly sampled four-phonon processes, after a fit of force constants to given forces (15 atoms, 686 three-phonon q-points): 5.0 min on 16 vCPUs (Intel Xeon).", "Together these used 7.0 vCPU-hours."]}}